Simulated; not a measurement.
{"material": "amorphous Ta₀.₆B₀.₄O₂.₁ on 4H-SiC", "family": "amorphous insulators on GaN and silicon carbide", "design": {"channel": "4H-SiC", "host": "Ta", "guest": "B", "share": 0.4, "nitrogen": 0}, "what": "one cell of amorphous Ta₀.₆B₀.₄O₂.₁", "formula": "Ta20B14O71", "method": "Quenched from the melt with the learned potential PET-MAD, which also gave the vibrations, and relaxed with its cell in r²SCAN (our DFT code). The gap with vibrations is from one snapshot, so its difference from the gap at rest is noisy. A gap is at Γ. It passes over one filled level for every 20 anions, and up to as many empty ones that are spread over fewer than ten atoms. The optical permittivity is from r²SCAN in VASP.", "check_against_measurements": {"summary": "Barriers for holes were compared with 18 photoemission values from three groups, mostly of simple oxides on GaN. A change of insulator within one group's values was 0.63 eV off, against 1.03 eV for predicting no change, but among the metal oxides alone it was hardly better than predicting no change. Barriers for electrons failed the same check (1.6 eV off, no better than no change), and oxynitrides, the interface's own dipole and the other properties are unchecked.", "properties": {"barrier for holes": {"bar": "missed, with an error in a change of 0.63 eV, where 0.5 was allowed and predicting no change gives 1.03", "least_change_taken_as_resolved": "0.65 eV"}}, "failed": {"barrier for electrons": "an error in a change of 1.63 eV, against a bar of 0.50 and 1.60 for predicting no change"}}, "known_limit": "Against 12 measured cases on GaN and SiC, ten of this method's conduction edges were within about 0.8 eV, as often high as low. MgO's was about 3 eV too low, and that of an oxide of Al and Ti 1.5 eV too high. So a change in the barrier for electrons between insulators was no better than predicting none.", "caveats": ["By our own rule, a cell is partly crystallised if its cations' strongest Bragg peak is over half a perfect crystal's. Glassy ones have 0.15 to 0.4 of it, and some lie between.", "The hybrid's gaps of these glasses can miss those of real films by about 2 eV either way. Silica's is 9.9 eV against a measured 8.9 (Afanas'ev and Stesmans, 2000), and MgO's barriers on GaN are 2.3 eV for holes and 0.1 for electrons, against a measured 1.2 and 2.8 (Supardan and colleagues, 2019)."], "quench_ps": 13.8, "partly_crystallised": false, "density_g_cm3": 4.747, "optical_permittivity_zz": 3.016, "gap_ev": {"r2scan": 4.051, "hse06": 5.132, "dielectric_dependent_pbe0": 6.683, "dielectric_dependent_pbe0_with_vibrations": 6.5}, "cations": {"B": {"anions_around": 2.929, "median_bond_angstrom": 1.367}, "Ta": {"anions_around": 5.4, "median_bond_angstrom": 1.932}}, "largest_force_left_ev_angstrom": 0.057, "structure_from_learned_potential": {"lattice_angstrom": [[11.92, 0.0, 0.0], [0.0, 11.92, 0.0], [0.0, 0.0, 11.92]], "sites_fractional": [["B", 0.0524, 0.9017, 0.7274], ["O", 0.0846, 0.3205, 0.7274], ["O", 0.3413, 0.2965, 0.0901], ["B", 0.4528, 0.9437, 0.5787], ["O", 0.8233, 0.9219, 0.9168], ["O", 0.5925, 0.7648, 0.3873], ["O", 0.654, 0.8491, 0.7405], ["O", 0.76, 0.5935, 0.6104], ["O", 0.6089, 0.2776, 0.388], ["O", 0.886, 0.2416, 0.1817], ["O", 0.447, 0.674, 0.7956], ["O", 0.8523, 0.1669, 0.9976], ["O", 0.1855, 0.7334, 0.4489], ["O", 0.6531, 0.5105, 0.451], ["Ta", 0.5405, 0.418, 0.3568], ["B", 0.5106, 0.8303, 0.4332], ["O", 0.031, 0.643, 0.8027], ["O", 0.5306, 0.9234, 0.4953], ["B", 0.5546, 0.6866, 0.3103], ["Ta", 0.5189, 0.6799, 0.0554], ["O", 0.3873, 0.0385, 0.5744], ["B", 0.1056, 0.1033, 0.0184], ["Ta", 0.2276, 0.7807, 0.1069], ["O", 0.5597, 0.4546, 0.8434], ["O", 0.3688, 0.4912, 0.6822], ["O", 0.4288, 0.1107, 0.9634], ["O", 0.0508, 0.4167, 0.8998], ["Ta", 0.0894, 0.568, 0.925], ["O", 0.9726, 0.9852, 0.7342], ["O", 0.2598, 0.6703, 0.2374], ["O", 0.0692, 0.0208, 0.9452], ["O", 0.9531, 0.57, 0.0197], ["Ta", 0.5054, 0.8163, 0.8023], ["B", 0.851, 0.8489, 0.0046], ["O", 0.5737, 0.7769, 0.9502], ["Ta", 0.3163, 0.6676, 0.3761], ["O", 0.1037, 0.2835, 0.3305], ["O", 0.9634, 0.6649, 0.5503], ["O", 0.7182, 0.011, 0.0901], ["Ta", 0.9803, 0.0188, 0.5627], ["B", 0.0627, 0.414, 0.6609], ["O", 0.2819, 0.53, 0.4396], ["B", 0.9233, 0.195, 0.08], ["Ta", 0.728, 0.0818, 0.9404], ["Ta", 0.9832, 0.2036, 0.3253], ["Ta", 0.3077, 0.2142, 0.9534], ["O", 0.5842, 0.6973, 0.2027], ["Ta", 0.2751, 0.1282, 0.6409], ["O", 0.388, 0.7745, 0.0958], ["O", 0.1611, 0.2571, 0.8981], ["Ta", 0.6301, 0.3789, 0.9593], ["Ta", 0.0381, 0.7728, 0.4699], ["B", 0.7069, 0.5519, 0.5306], ["Ta", 0.3047, 0.4269, 0.5596], ["O", 0.6708, 0.4155, 0.243], ["O", 0.829, 0.9661, 0.5866], ["O", 0.9679, 0.7639, 0.3278], ["O", 0.4135, 0.9251, 0.879], ["O", 0.4002, 0.7997, 0.4142], ["O", 0.4335, 0.3851, 0.2445], ["O", 0.1552, 0.6612, 0.0402], ["O", 0.1197, 0.8743, 0.8134], ["O", 0.8046, 0.5831, 0.823], ["O", 0.8516, 0.2997, 0.3791], ["O", 0.7054, 0.1231, 0.2509], ["O", 0.8062, 0.7436, 0.0049], ["O", 0.7633, 0.0691, 0.785], ["O", 0.0645, 0.8606, 0.618], ["Ta", 0.9712, 0.9065, 0.2392], ["O", 0.2901, 0.2673, 0.574], ["O", 0.929, 0.877, 0.0864], ["O", 0.2176, 0.1113, 0.0382], ["O", 0.9639, 0.1476, 0.4797], ["O", 0.3668, 0.3549, 0.8789], ["O", 0.0164, 0.0584, 0.26], ["O", 0.2382, 0.5437, 0.8675], ["O", 0.7802, 0.4183, 0.9848], ["O", 0.1298, 0.8616, 0.2027], ["O", 0.0088, 0.9324, 0.4316], ["O", 0.8168, 0.9565, 0.2571], ["O", 0.5866, 0.008, 0.9099], ["O", 0.1337, 0.073, 0.61], ["O", 0.6524, 0.2276, 0.9241], ["B", 0.4735, 0.0155, 0.9197], ["Ta", 0.7333, 0.2768, 0.2847], ["O", 0.0354, 0.176, 0.0727], ["O", 0.9663, 0.474, 0.6715], ["O", 0.6455, 0.5717, 0.0287], ["O", 0.1464, 0.4464, 0.5908], ["B", 0.4313, 0.3457, 0.1359], ["O", 0.3055, 0.1411, 0.7878], ["Ta", 0.3947, 0.5065, 0.8472], ["B", 0.0983, 0.3295, 0.8414], ["Ta", 0.7967, 0.9183, 0.7391], ["B", 0.1307, 0.9288, 0.9156], ["O", 0.4779, 0.6027, 0.3426], ["O", 0.441, 0.8689, 0.6623], ["O", 0.4246, 0.5669, 0.9977], ["O", 0.4462, 0.4002, 0.4806], ["B", 0.7457, 0.027, 0.199], ["O", 0.5302, 0.3541, 0.0772], ["O", 0.8754, 0.7779, 0.7285], ["Ta", 0.8018, 0.5844, 0.9771], ["Ta", 0.9048, 0.6217, 0.7], ["O", 0.205, 0.8797, 0.9863]]}, "structure_after_r2scan": {"lattice_angstrom": [[11.954, 0.036, -0.091], [0.036, 11.749, -0.341], [-0.091, -0.341, 12.231]], "sites_fractional": [["B", 0.0551, 0.9017, 0.7249], ["O", 0.0965, 0.3173, 0.721], ["O", 0.332, 0.3111, 0.0802], ["B", 0.4467, 0.9374, 0.5882], ["O", 0.8291, 0.9243, 0.9208], ["O", 0.5754, 0.7701, 0.3726], ["O", 0.6593, 0.852, 0.7544], ["O", 0.7619, 0.5722, 0.6074], ["O", 0.624, 0.2876, 0.3903], ["O", 0.9026, 0.2362, 0.1985], ["O", 0.4577, 0.6766, 0.7953], ["O", 0.8613, 0.1647, 0.0166], ["O", 0.1745, 0.7234, 0.4467], ["O", 0.6571, 0.5261, 0.4325], ["Ta", 0.5416, 0.4186, 0.3504], ["B", 0.4996, 0.8232, 0.4401], ["O", 0.0323, 0.6499, 0.793], ["O", 0.5231, 0.9168, 0.5051], ["B", 0.5434, 0.6806, 0.3021], ["Ta", 0.5154, 0.6863, 0.0519], ["O", 0.3689, 0.023, 0.579], ["B", 0.1133, 0.0949, 0.0192], ["Ta", 0.2277, 0.7727, 0.1089], ["O", 0.5525, 0.4398, 0.8433], ["O", 0.3773, 0.4887, 0.673], ["O", 0.4325, 0.1326, 0.9522], ["O", 0.0611, 0.4261, 0.8866], ["Ta", 0.0969, 0.5785, 0.9117], ["O", 0.975, 0.9862, 0.7391], ["O", 0.2629, 0.6739, 0.2393], ["O", 0.0729, 0.0087, 0.9491], ["O", 0.9577, 0.5927, 0.9989], ["Ta", 0.5106, 0.8232, 0.8107], ["B", 0.8483, 0.8534, 0.0077], ["O", 0.5686, 0.7896, 0.96], ["Ta", 0.3074, 0.6575, 0.378], ["O", 0.1121, 0.2726, 0.3672], ["O", 0.9529, 0.6615, 0.5442], ["O", 0.721, 0.0066, 0.0917], ["Ta", 0.9701, 0.0186, 0.571], ["B", 0.0734, 0.411, 0.6581], ["O", 0.2777, 0.5164, 0.4311], ["B", 0.9367, 0.1872, 0.0975], ["Ta", 0.7314, 0.0889, 0.9538], ["Ta", 0.9866, 0.2021, 0.3474], ["Ta", 0.3007, 0.2231, 0.9438], ["O", 0.5766, 0.6786, 0.1979], ["Ta", 0.2675, 0.1301, 0.6388], ["O", 0.3867, 0.7808, 0.1027], ["O", 0.1457, 0.2497, 0.8958], ["Ta", 0.6278, 0.3958, 0.9669], ["Ta", 0.0283, 0.7669, 0.4678], ["B", 0.7109, 0.5478, 0.5197], ["Ta", 0.3107, 0.4205, 0.5511], ["O", 0.6719, 0.406, 0.2342], ["O", 0.8211, 0.9704, 0.6017], ["O", 0.9668, 0.7587, 0.3228], ["O", 0.4128, 0.9358, 0.8839], ["O", 0.392, 0.7815, 0.441], ["O", 0.4369, 0.3688, 0.2418], ["O", 0.1682, 0.6393, 0.0451], ["O", 0.1271, 0.8722, 0.8046], ["O", 0.8082, 0.586, 0.8135], ["O", 0.8612, 0.3138, 0.385], ["O", 0.7138, 0.1242, 0.2523], ["O", 0.7936, 0.7517, 0.0069], ["O", 0.7664, 0.0766, 0.8026], ["O", 0.0599, 0.8603, 0.6155], ["Ta", 0.9685, 0.9003, 0.2413], ["O", 0.3009, 0.261, 0.5655], ["O", 0.9291, 0.8775, 0.0883], ["O", 0.2259, 0.1103, 0.0234], ["O", 0.949, 0.146, 0.4907], ["O", 0.3446, 0.3666, 0.8707], ["O", 0.0151, 0.0524, 0.277], ["O", 0.2409, 0.5661, 0.8454], ["O", 0.785, 0.4292, 0.9793], ["O", 0.126, 0.8572, 0.199], ["O", 0.9927, 0.9275, 0.4397], ["O", 0.8138, 0.949, 0.2556], ["O", 0.5882, 0.0153, 0.9155], ["O", 0.1243, 0.0778, 0.6115], ["O", 0.6588, 0.2359, 0.9539], ["B", 0.4751, 0.0291, 0.9195], ["Ta", 0.7444, 0.2797, 0.2887], ["O", 0.0474, 0.1627, 0.0867], ["O", 0.9752, 0.4693, 0.6654], ["O", 0.6421, 0.5758, 0.0114], ["O", 0.1572, 0.4435, 0.5933], ["B", 0.4252, 0.3534, 0.1294], ["O", 0.3018, 0.1502, 0.7818], ["Ta", 0.3928, 0.5111, 0.8356], ["B", 0.1008, 0.3278, 0.8335], ["Ta", 0.8005, 0.9222, 0.75], ["B", 0.1324, 0.9151, 0.9126], ["O", 0.4719, 0.5949, 0.3358], ["O", 0.4487, 0.8726, 0.6744], ["O", 0.4198, 0.5778, 0.9843], ["O", 0.4533, 0.4025, 0.4721], ["B", 0.7484, 0.0233, 0.1989], ["O", 0.5154, 0.3821, 0.0696], ["O", 0.8743, 0.7778, 0.723], ["Ta", 0.8055, 0.5914, 0.9639], ["Ta", 0.9073, 0.6193, 0.6934], ["O", 0.1953, 0.8541, 0.9822]]}, "run_times": ["r²SCAN and HSE06 on the channel's crystal in our DFT code (8 atoms): 8 s on 16 vCPUs (Intel Xeon).", "melt, quench and vibrations of the glass with PET-MAD, 6 runs (105 atoms): 1,685 to 2,879 s each on 4 vCPUs (AMD EPYC).", "r²SCAN relaxation of the glass in our DFT code, 6 runs (105 atoms): 260 to 585 s each on 16 vCPUs (AMD EPYC, Intel Xeon).", "levels of the glass in our DFT code, once with HSE06 and twice with dielectric-dependent PBE0, 6 runs (105 atoms): 234 to 442 s each on 16 vCPUs (AMD EPYC).", "melt and quench of the insulator on the channel with PET-MAD, 10 runs (279 atoms): 723 to 2,339 s each on 16 vCPUs (AMD EPYC, Intel Xeon).", "r²SCAN relaxation of the stack in our DFT code, 10 runs (375 atoms): 193 to 416 s each on 16 vCPUs (AMD EPYC, Intel Xeon)."]}